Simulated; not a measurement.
{"series": "A surface atom desorbs with its end groups (the atom's end groups: Cl₂; the atom's bonds to the solid: 2; the earlier steps: 1 × Cl₂; what leaves with it: Cl₂)", "what_changes": "the surface and its site", "about": "These values are gathered from the members' own records, and the series may have further members that aren't given here. A pair of members is compared in the methods that have both. The methods disagree on it if two put it in opposite orders, each by more than any stated margin, and it's otherwise too close to tell if one is within that margin. Signs are counted likewise. A percentage is null where the mean size is within the margin. Agreement between methods doesn't show that they're right.", "quantities": [{"quantity": "the barrier from the lowest earlier minimum on the surface to the saddle, in eV", "methods_and_checks": [{"for": ["Ge(100)-(2×1), with one Cl on each dimer atom; site 1; (*Ge)₂GeCl₂", "Si(100)-(2×1), with one Cl on each dimer atom; site 1; (*Si)₂SiCl₂", "Si(111), with one Cl on each top Si atom; site 1; (*Si)₂SiCl₂", "Si₀.₅Ge₀.₅(100)-(2×1), with one Cl on each dimer atom; site 2; (*Si)₂GeCl₂"], "about": "Plane-wave PAW DFT on slabs in the DFT code, with no zero-point terms. A learned potential proposed the structures, r²SCAN+rVV10 converged them, and any other method is a single point on those. Against seven measured activation energies of eliminations from silanes, halodisilanes and germanes in the gas, r²SCAN+rVV10 with zero-point terms was off by 0.18 eV on average (8%), and missed our mark on the changes between like reactions (0.28 eV off, or about 100% of their mean size). On those molecules ωB97M-V (7%) and CCSD(T) (5%) met our marks. Taking SiF₂, SiCl₂, GeCl₂ or GeBr₂ out of a whole dimer on a perfect (100) terrace needed about twice the energy that their measured desorption temperatures imply (2.1 eV or 93% more, for an assumed prefactor of 10¹⁴ per second), which missed our mark, so a real face probably loses them by another route. RPBE has no dispersion term, so can put a state that dispersion binds, as it does a large adsorbed molecule, far too high. The methods' agreement is therefore also counted without it."}, {"for": ["Si₀.₅Ge₀.₅(100)-(2×1), with one Cl on each dimer atom; site 1; (*Ge)(*Si)SiCl₂", "Si₀.₅Ge₀.₅(100)-(2×1), with one Cl on each dimer atom; site 3; (*Ge)₂GeCl₂"], "about": "Plane-wave PAW DFT on slabs in the DFT code, with no zero-point terms. A learned potential proposed the structures, r²SCAN+rVV10 converged them, and any other method is a single point on those. Against seven measured activation energies of eliminations from silanes, halodisilanes and germanes in the gas, r²SCAN+rVV10 with zero-point terms was off by 0.18 eV on average (8%), and missed our mark on the changes between like reactions (0.28 eV off, or about 100% of their mean size). On those molecules ωB97M-V (7%) and CCSD(T) (5%) met our marks. Taking SiF₂, SiCl₂, GeCl₂ or GeBr₂ out of a whole dimer on a perfect (100) terrace needed about twice the energy that their measured desorption temperatures imply (2.1 eV or 93% more, for an assumed prefactor of 10¹⁴ per second), which missed our mark, so a real face probably loses them by another route. RPBE has no dispersion term, so can put a state that dispersion binds, as it does a large adsorbed molecule, far too high. The methods' agreement is therefore also counted without it. A value “on a cluster” is a hybrid's on the slab, corrected to the named method on a cluster that is cut from it, and so isn't independent of that hybrid's."}], "members": [{"member": "Ge(100)-(2×1), with one Cl on each dimer atom; site 1; (*Ge)₂GeCl₂", "note": "Its own record lists a doubt. Its layer is crowded, and the value includes that strain or its relief.", "r²SCAN+rVV10": 0.8, "HSE06-D3(BJ)": 0.88, "rev-vdW-DF2": 0.35, "RPBE": -0.02}, {"member": "Si(100)-(2×1), with one Cl on each dimer atom; site 1; (*Si)₂SiCl₂", "note": "Its own record lists a doubt. Its layer is crowded, and the value includes that strain or its relief.", "r²SCAN+rVV10": 1.46, "HSE06-D3(BJ)": 1.48, "rev-vdW-DF2": 1.09, "RPBE": 0.53}, {"member": "Si(111), with one Cl on each top Si atom; site 1; (*Si)₂SiCl₂", "note": "Its own record lists a doubt. One of its states has partly filled levels, and so no true spin state. In the surface before the step Cl74 lies 2.2 Å under Si46, where it may not get directly from the gas. Its layer is crowded, and the value includes that strain or its relief.", "r²SCAN+rVV10": 1.02, "HSE06-D3(BJ)": 1.24, "rev-vdW-DF2": 0.78, "RPBE": 0.52}, {"member": "Si₀.₅Ge₀.₅(100)-(2×1), with one Cl on each dimer atom; site 1; (*Ge)(*Si)SiCl₂", "note": "The path rises with no saddle. Its layer is crowded, and the value includes that strain or its relief."}, {"member": "Si₀.₅Ge₀.₅(100)-(2×1), with one Cl on each dimer atom; site 2; (*Si)₂GeCl₂", "note": "Its own record lists a doubt. Its layer is crowded, and the value includes that strain or its relief. Its one saddle only leads to an isomer that is still bound, from which the molecule leaves with no located saddle, so the reverse barrier and the rates are that isomerisation's. ", "r²SCAN+rVV10": 1.12, "HSE06-D3(BJ)": 1.17, "rev-vdW-DF2": 0.83, "RPBE": 0.52}, {"member": "Si₀.₅Ge₀.₅(100)-(2×1), with one Cl on each dimer atom; site 3; (*Ge)₂GeCl₂", "note": "Its own record lists a doubt. Its layer is crowded, and the value includes that strain or its relief.", "r²SCAN+rVV10": 0.86, "HSE06-D3(BJ)": 0.93, "rev-vdW-DF2": 0.52, "RPBE": 0.51, "ωB97M-V on a cluster": 1.05}], "agreement": {"margin": 0.03, "all methods but RPBE and ωB97M-V on a cluster": {"on_each_member's_sign": {"agree": 5, "disagree": 0}, "on_each_pair's_order": {"agree": 9, "disagree": 1}}, "all methods": {"on_each_member's_sign": {"agree": 4, "disagree": 0, "too_close_to_tell": 1}, "on_each_pair's_order": {"agree": 4, "disagree": 1, "too_close_to_tell": 5}}, "HSE06-D3(BJ) against r²SCAN+rVV10": {"on_each_member's_sign": {"agree": 5, "disagree": 0}, "on_each_pair's_order": {"agree": 9, "disagree": 1}, "mean_difference": 0.088, "mean_absolute_difference_as_percent_of_the_mean_size": 8.4, "mean_absolute_difference_in_changes_between_members_as_percent_of_their_mean_size": 27.2}, "rev-vdW-DF2 against r²SCAN+rVV10": {"on_each_member's_sign": {"agree": 5, "disagree": 0}, "on_each_pair's_order": {"agree": 10, "disagree": 0}, "mean_difference": -0.338, "mean_absolute_difference_as_percent_of_the_mean_size": 32.1, "mean_absolute_difference_in_changes_between_members_as_percent_of_their_mean_size": 31.6}, "RPBE against r²SCAN+rVV10": {"on_each_member's_sign": {"agree": 4, "disagree": 0, "too_close_to_tell": 1}, "on_each_pair's_order": {"agree": 4, "disagree": 0, "too_close_to_tell": 6}, "mean_difference": -0.64, "mean_absolute_difference_as_percent_of_the_mean_size": 60.8, "mean_absolute_difference_in_changes_between_members_as_percent_of_their_mean_size": 93.7}}}, {"quantity": "the largest rise on the whole way from the reactants to the products, any desorption included, in eV", "methods_and_checks": [{"for": ["Ge(100)-(2×1), with one Cl on each dimer atom; site 1; (*Ge)₂GeCl₂", "Si(100)-(2×1), with one Cl on each dimer atom; site 1; (*Si)₂SiCl₂", "Si(111), with one Cl on each top Si atom; site 1; (*Si)₂SiCl₂", "Si₀.₅Ge₀.₅(100)-(2×1), with one Cl on each dimer atom; site 2; (*Si)₂GeCl₂"], "about": "Plane-wave PAW DFT on slabs in the DFT code, with no zero-point terms. A learned potential proposed the structures, r²SCAN+rVV10 converged them, and any other method is a single point on those. Against seven measured activation energies of eliminations from silanes, halodisilanes and germanes in the gas, r²SCAN+rVV10 with zero-point terms was off by 0.18 eV on average (8%), and missed our mark on the changes between like reactions (0.28 eV off, or about 100% of their mean size). On those molecules ωB97M-V (7%) and CCSD(T) (5%) met our marks. Taking SiF₂, SiCl₂, GeCl₂ or GeBr₂ out of a whole dimer on a perfect (100) terrace needed about twice the energy that their measured desorption temperatures imply (2.1 eV or 93% more, for an assumed prefactor of 10¹⁴ per second), which missed our mark, so a real face probably loses them by another route. RPBE has no dispersion term, so can put a state that dispersion binds, as it does a large adsorbed molecule, far too high. The methods' agreement is therefore also counted without it."}, {"for": ["Si₀.₅Ge₀.₅(100)-(2×1), with one Cl on each dimer atom; site 1; (*Ge)(*Si)SiCl₂", "Si₀.₅Ge₀.₅(100)-(2×1), with one Cl on each dimer atom; site 3; (*Ge)₂GeCl₂"], "about": "Plane-wave PAW DFT on slabs in the DFT code, with no zero-point terms. A learned potential proposed the structures, r²SCAN+rVV10 converged them, and any other method is a single point on those. Against seven measured activation energies of eliminations from silanes, halodisilanes and germanes in the gas, r²SCAN+rVV10 with zero-point terms was off by 0.18 eV on average (8%), and missed our mark on the changes between like reactions (0.28 eV off, or about 100% of their mean size). On those molecules ωB97M-V (7%) and CCSD(T) (5%) met our marks. Taking SiF₂, SiCl₂, GeCl₂ or GeBr₂ out of a whole dimer on a perfect (100) terrace needed about twice the energy that their measured desorption temperatures imply (2.1 eV or 93% more, for an assumed prefactor of 10¹⁴ per second), which missed our mark, so a real face probably loses them by another route. RPBE has no dispersion term, so can put a state that dispersion binds, as it does a large adsorbed molecule, far too high. The methods' agreement is therefore also counted without it. A value “on a cluster” is a hybrid's on the slab, corrected to the named method on a cluster that is cut from it, and so isn't independent of that hybrid's."}], "members": [{"member": "Ge(100)-(2×1), with one Cl on each dimer atom; site 1; (*Ge)₂GeCl₂", "note": "Its own record lists a doubt. Its layer is crowded, and the value includes that strain or its relief.", "r²SCAN+rVV10": 0.99, "HSE06-D3(BJ)": 1.18, "rev-vdW-DF2": 0.35, "RPBE": 0.0}, {"member": "Si(100)-(2×1), with one Cl on each dimer atom; site 1; (*Si)₂SiCl₂", "note": "Its own record lists a doubt. Its layer is crowded, and the value includes that strain or its relief.", "r²SCAN+rVV10": 1.57, "HSE06-D3(BJ)": 1.76, "rev-vdW-DF2": 1.15, "RPBE": 0.53}, {"member": "Si(111), with one Cl on each top Si atom; site 1; (*Si)₂SiCl₂", "note": "Its own record lists a doubt. One of its states has partly filled levels, and so no true spin state. In the surface before the step Cl74 lies 2.2 Å under Si46, where it may not get directly from the gas. Its layer is crowded, and the value includes that strain or its relief.", "r²SCAN+rVV10": 1.02, "HSE06-D3(BJ)": 1.24, "rev-vdW-DF2": 0.78, "RPBE": 0.52}, {"member": "Si₀.₅Ge₀.₅(100)-(2×1), with one Cl on each dimer atom; site 1; (*Ge)(*Si)SiCl₂", "note": "No saddle was found. Its own record lists a doubt. Its layer is crowded, and the value includes that strain or its relief.", "r²SCAN+rVV10": 1.94, "HSE06-D3(BJ)": 2.13, "rev-vdW-DF2": 1.46, "RPBE": 0.29, "ωB97M-V on a cluster": 1.98}, {"member": "Si₀.₅Ge₀.₅(100)-(2×1), with one Cl on each dimer atom; site 2; (*Si)₂GeCl₂", "note": "Its own record lists a doubt. Its layer is crowded, and the value includes that strain or its relief. Its one saddle only leads to an isomer that is still bound, from which the molecule leaves with no located saddle, so the reverse barrier and the rates are that isomerisation's. ", "r²SCAN+rVV10": 1.22, "HSE06-D3(BJ)": 1.4, "rev-vdW-DF2": 0.88, "RPBE": 0.52}, {"member": "Si₀.₅Ge₀.₅(100)-(2×1), with one Cl on each dimer atom; site 3; (*Ge)₂GeCl₂", "note": "Its own record lists a doubt. Its layer is crowded, and the value includes that strain or its relief.", "r²SCAN+rVV10": 0.89, "HSE06-D3(BJ)": 1.1, "rev-vdW-DF2": 0.52, "RPBE": 0.51, "ωB97M-V on a cluster": 1.05}], "agreement": {"margin": 0.03, "all methods but RPBE and ωB97M-V on a cluster": {"on_each_member's_sign": {"agree": 6, "disagree": 0}, "on_each_pair's_order": {"agree": 13, "disagree": 1, "too_close_to_tell": 1}}, "all methods": {"on_each_member's_sign": {"agree": 5, "disagree": 0, "too_close_to_tell": 1}, "on_each_pair's_order": {"agree": 3, "disagree": 5, "too_close_to_tell": 7}}, "HSE06-D3(BJ) against r²SCAN+rVV10": {"on_each_member's_sign": {"agree": 6, "disagree": 0}, "on_each_pair's_order": {"agree": 14, "disagree": 0, "too_close_to_tell": 1}, "mean_difference": 0.197, "mean_absolute_difference_as_percent_of_the_mean_size": 15.5, "mean_absolute_difference_in_changes_between_members_as_percent_of_their_mean_size": 3.6}, "rev-vdW-DF2 against r²SCAN+rVV10": {"on_each_member's_sign": {"agree": 6, "disagree": 0}, "on_each_pair's_order": {"agree": 13, "disagree": 1, "too_close_to_tell": 1}, "mean_difference": -0.415, "mean_absolute_difference_as_percent_of_the_mean_size": 32.6, "mean_absolute_difference_in_changes_between_members_as_percent_of_their_mean_size": 34.4}, "RPBE against r²SCAN+rVV10": {"on_each_member's_sign": {"agree": 5, "disagree": 0, "too_close_to_tell": 1}, "on_each_pair's_order": {"agree": 3, "disagree": 5, "too_close_to_tell": 7}, "mean_difference": -0.877, "mean_absolute_difference_as_percent_of_the_mean_size": 68.9, "mean_absolute_difference_in_changes_between_members_as_percent_of_their_mean_size": 114.9}, "ωB97M-V on a cluster against r²SCAN+rVV10": {"on_each_member's_sign": {"agree": 2, "disagree": 0}, "on_each_pair's_order": {"agree": 1, "disagree": 0}, "mean_difference": 0.1, "mean_absolute_difference_as_percent_of_the_mean_size": 7.1, "mean_absolute_difference_in_changes_between_members_as_percent_of_their_mean_size": 11.4}}}, {"quantity": "the reaction energy, in eV", "methods_and_checks": [{"for": ["Ge(100)-(2×1), with one Cl on each dimer atom; site 1; (*Ge)₂GeCl₂", "Si(100)-(2×1), with one Cl on each dimer atom; site 1; (*Si)₂SiCl₂", "Si(111), with one Cl on each top Si atom; site 1; (*Si)₂SiCl₂", "Si₀.₅Ge₀.₅(100)-(2×1), with one Cl on each dimer atom; site 2; (*Si)₂GeCl₂"], "about": "Plane-wave PAW DFT on slabs in the DFT code, with no zero-point terms. A learned potential proposed the structures, r²SCAN+rVV10 converged them, and any other method is a single point on those. Against seven measured activation energies of eliminations from silanes, halodisilanes and germanes in the gas, r²SCAN+rVV10 with zero-point terms was off by 0.18 eV on average (8%), and missed our mark on the changes between like reactions (0.28 eV off, or about 100% of their mean size). On those molecules ωB97M-V (7%) and CCSD(T) (5%) met our marks. Taking SiF₂, SiCl₂, GeCl₂ or GeBr₂ out of a whole dimer on a perfect (100) terrace needed about twice the energy that their measured desorption temperatures imply (2.1 eV or 93% more, for an assumed prefactor of 10¹⁴ per second), which missed our mark, so a real face probably loses them by another route. RPBE has no dispersion term, so can put a state that dispersion binds, as it does a large adsorbed molecule, far too high. The methods' agreement is therefore also counted without it."}, {"for": ["Si₀.₅Ge₀.₅(100)-(2×1), with one Cl on each dimer atom; site 1; (*Ge)(*Si)SiCl₂", "Si₀.₅Ge₀.₅(100)-(2×1), with one Cl on each dimer atom; site 3; (*Ge)₂GeCl₂"], "about": "Plane-wave PAW DFT on slabs in the DFT code, with no zero-point terms. A learned potential proposed the structures, r²SCAN+rVV10 converged them, and any other method is a single point on those. Against seven measured activation energies of eliminations from silanes, halodisilanes and germanes in the gas, r²SCAN+rVV10 with zero-point terms was off by 0.18 eV on average (8%), and missed our mark on the changes between like reactions (0.28 eV off, or about 100% of their mean size). On those molecules ωB97M-V (7%) and CCSD(T) (5%) met our marks. Taking SiF₂, SiCl₂, GeCl₂ or GeBr₂ out of a whole dimer on a perfect (100) terrace needed about twice the energy that their measured desorption temperatures imply (2.1 eV or 93% more, for an assumed prefactor of 10¹⁴ per second), which missed our mark, so a real face probably loses them by another route. RPBE has no dispersion term, so can put a state that dispersion binds, as it does a large adsorbed molecule, far too high. The methods' agreement is therefore also counted without it. A value “on a cluster” is a hybrid's on the slab, corrected to the named method on a cluster that is cut from it, and so isn't independent of that hybrid's."}], "members": [{"member": "Ge(100)-(2×1), with one Cl on each dimer atom; site 1; (*Ge)₂GeCl₂", "note": "Its own record lists a doubt. Its layer is crowded, and the value includes that strain or its relief.", "r²SCAN+rVV10": 0.99, "HSE06-D3(BJ)": 1.18, "rev-vdW-DF2": 0.3, "RPBE": -1.2}, {"member": "Si(100)-(2×1), with one Cl on each dimer atom; site 1; (*Si)₂SiCl₂", "note": "Its own record lists a doubt. Its layer is crowded, and the value includes that strain or its relief.", "r²SCAN+rVV10": 1.57, "HSE06-D3(BJ)": 1.76, "rev-vdW-DF2": 1.15, "RPBE": -0.36}, {"member": "Si(111), with one Cl on each top Si atom; site 1; (*Si)₂SiCl₂", "note": "Its own record lists a doubt. One of its states has partly filled levels, and so no true spin state. In the surface before the step Cl74 lies 2.2 Å under Si46, where it may not get directly from the gas. Its layer is crowded, and the value includes that strain or its relief.", "r²SCAN+rVV10": 0.47, "HSE06-D3(BJ)": 0.81, "rev-vdW-DF2": 0.12, "RPBE": -1.41}, {"member": "Si₀.₅Ge₀.₅(100)-(2×1), with one Cl on each dimer atom; site 1; (*Ge)(*Si)SiCl₂", "note": "Its own record lists a doubt. Its layer is crowded, and the value includes that strain or its relief.", "r²SCAN+rVV10": 1.94, "HSE06-D3(BJ)": 2.13, "rev-vdW-DF2": 1.46, "RPBE": 0.08, "ωB97M-V on a cluster": 1.98}, {"member": "Si₀.₅Ge₀.₅(100)-(2×1), with one Cl on each dimer atom; site 2; (*Si)₂GeCl₂", "note": "Its own record lists a doubt. Its layer is crowded, and the value includes that strain or its relief.", "r²SCAN+rVV10": 1.12, "HSE06-D3(BJ)": 1.31, "rev-vdW-DF2": 0.6, "RPBE": -0.92}, {"member": "Si₀.₅Ge₀.₅(100)-(2×1), with one Cl on each dimer atom; site 3; (*Ge)₂GeCl₂", "note": "Its own record lists a doubt. Its layer is crowded, and the value includes that strain or its relief. ", "r²SCAN+rVV10": 0.89, "HSE06-D3(BJ)": 1.1, "rev-vdW-DF2": 0.38, "RPBE": -1.09, "ωB97M-V on a cluster": 1.02}], "agreement": {"margin": 0.03, "all methods but RPBE and ωB97M-V on a cluster": {"on_each_member's_sign": {"agree": 6, "disagree": 0}, "on_each_pair's_order": {"agree": 14, "disagree": 1}}, "all methods": {"on_each_member's_sign": {"agree": 1, "disagree": 5}, "on_each_pair's_order": {"agree": 14, "disagree": 1}}, "HSE06-D3(BJ) against r²SCAN+rVV10": {"on_each_member's_sign": {"agree": 6, "disagree": 0}, "on_each_pair's_order": {"agree": 15, "disagree": 0}, "mean_difference": 0.218, "mean_absolute_difference_as_percent_of_the_mean_size": 18.8, "mean_absolute_difference_in_changes_between_members_as_percent_of_their_mean_size": 8.5}, "rev-vdW-DF2 against r²SCAN+rVV10": {"on_each_member's_sign": {"agree": 6, "disagree": 0}, "on_each_pair's_order": {"agree": 14, "disagree": 1}, "mean_difference": -0.495, "mean_absolute_difference_as_percent_of_the_mean_size": 42.6, "mean_absolute_difference_in_changes_between_members_as_percent_of_their_mean_size": 21.3}, "RPBE against r²SCAN+rVV10": {"on_each_member's_sign": {"agree": 1, "disagree": 5}, "on_each_pair's_order": {"agree": 14, "disagree": 1}, "mean_difference": -1.98, "mean_absolute_difference_as_percent_of_the_mean_size": 170.2, "mean_absolute_difference_in_changes_between_members_as_percent_of_their_mean_size": 22.9}, "ωB97M-V on a cluster against r²SCAN+rVV10": {"on_each_member's_sign": {"agree": 2, "disagree": 0}, "on_each_pair's_order": {"agree": 1, "disagree": 0}, "mean_difference": 0.085, "mean_absolute_difference_as_percent_of_the_mean_size": 6.0, "mean_absolute_difference_in_changes_between_members_as_percent_of_their_mean_size": 8.6}}}]}